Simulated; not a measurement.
{"formula": "LaMn4Sb12", "space_group": "Im-3", "property": "relaxed structure and formation energy", "method": {"name": "r²SCAN", "program": "dft", "known_error": "On magnetic metals in our tests, it missed measured formation enthalpies by 0.08 eV per atom and volumes by 2% on average. Its competing phases and elements may have used any of our builds. Put on one zero, their energies agreed within 0.13 meV per atom in nine of ten, but about one magnetic run in fifty ended in another state."}, "notes": ["A learned potential took the relaxation's first steps, and DFT finished it. No distortion of lower symmetry was looked for, except any that an order of spins or orbitals brings, so the crystal may be unstable against one.", "The values with spin–orbit coupling rest on a further run, with no atom moved and the spins started along c. All the others leave it out.", "The hull is built from a list of measured and predicted phases of these elements, in the same method. Most of those were relaxed by a learned potential and then loosely by DFT, which in a few left the potential's cell as it was.", "In our tests the cohesive energies of 22 transition metals missed by 0.4 eV per atom on average, and a compound carries its elements' errors in proportion.", "The states at the Fermi level are averaged over about 0.1 eV.", "Our list of phases has no other structure of this formula, so none was compared.", "r²SCAN can give a metal moments that are too large, or that the real one lacks, and can choose the wrong order."], "caution": "Some of these results are doubtful; see the notes after them.", "values": {"formation_energy_eV_per_atom": -0.208, "energy_above_hull_meV_per_atom": 86, "cohesive_energy_eV_per_atom": 3.0, "band_gap_eV": 0.0, "states_at_fermi_level_per_eV_per_atom": 0.4, "unenhanced_sommerfeld_coefficient_mJ_per_K2_per_mol_of_atoms": 0.95, "density_g_per_cm3": 6.89, "volume_Å3_per_atom": 25.78, "magnetic_order": "antiferromagnetic", "kind_of_order_is_decided_in_this_method": true, "net_moment_μB_per_formula_unit": 0.0, "formation_energy_with_spin_orbit_eV_per_atom": -0.208, "band_gap_with_spin_orbit_eV": 0.0, "states_at_fermi_level_with_spin_orbit_per_eV_per_atom": 0.4, "dimensions_of_bonding": 3, "is_polar": false, "nearest_neighbours_Å": {"Mn–Sb": 2.71, "La–Sb": 3.54}, "neighbours": {"La": "12 Sb at 3.54 Å [distorted icosahedron]", "Mn": "6 Sb at 2.71 Å [octahedron, angles 86 to 94°]", "Sb": "2 Mn at 2.71 Å, 2 Sb at 2.88 and 3.09 Å and 1 La at 3.54 Å"}, "lowest_mixture_of_other_formulas": [{"formula": "MnSb", "space_group": "P6_3/mmc", "share_of_atoms": 0.471, "formation_energy_eV_per_atom": -0.235, "structure_is_from": "the Materials Project"}, {"formula": "Sb", "share_of_atoms": 0.324}, {"formula": "La2Sb5", "space_group": "P2_1/m", "share_of_atoms": 0.206, "formation_energy_eV_per_atom": -0.896, "structure_is_by_analogy": true}], "energy_above_that_mixture_meV_per_atom": 86}, "structure": {"cell": {"a": 9.571}, "sites": [["La", "2a", 0, 0, 0], ["Mn", "8c", 0.25, 0.25, 0.25], ["Sb", "24g", 0, 0.1505, 0.3384]], "relaxed_in": "r²SCAN", "before_relaxation": {"source": "a calculated one from the Alexandria database", "space_group": "Im-3", "cell": {"a": 9.322}, "sites": [["La", "2a", 0, 0, 0], ["Mn", "8c", 0.25, 0.25, 0.25], ["Sb", "24g", 0, 0.1607, 0.3347]]}}, "notes_on_the_results": {"notes": ["The formation energy is relative to double hcp La, antiferromagnetic δ-Mn (lower in r²SCAN than its usual form) and rhombohedral Sb.", "The relaxed crystal is itself among the listed phases, one built by analogy with a form of LaFe₄Sb₁₂.", "In its magnetic order, a distortion strains the crystal by up to 0.3% and shifts atoms by up to 0.02 Å, which is averaged out in the structure that is given."]}, "run_times": {"relaxation_and_ground_state": ["The learned potential PET-OMat, first guess at the structure, which DFT may not use (17 atoms): 9 s on 4 vCPUs (Intel Xeon).", "r²SCAN single point (17 atoms, 3×3×3 k-mesh, spin-polarised): 27 s on 4 vCPUs (Intel Xeon).", "r²SCAN relaxation, 2 runs (spin-polarised): 27 s (17 atoms, 5×5×5 k-mesh, 6 steps) and 1.8 min (34 atoms, 54 k-points, 5 steps) on 16 vCPUs (Intel Xeon).", "r²SCAN single point, 8 runs (spin-polarised): from 4 s (17 atoms, 5×5×5 k-mesh, light settings) to 50 s (34 atoms, 54 k-points, light settings) on 16 vCPUs, summing to 3.4 min.", "r²SCAN single point (17 atoms, 108 k-points, spin-polarised, light settings): 47 s on 4 vCPUs (Intel Xeon).", "r²SCAN single point with band energies (34 atoms, 108 k-points, bands at 84 k-points, spin-polarised): 2.5 min on 16 vCPUs (AMD EPYC).", "r²SCAN single point with density of states (34 atoms, 3×3×3 k-mesh, 6×6×6 k-mesh for the density of states, spin-polarised): 2.1 min on 16 vCPUs (Intel Xeon).", "r²SCAN+SOC single point with density of states (34 atoms, 3×3×3 k-mesh, 6×6×6 k-mesh for the density of states): 3.8 min on 16 vCPUs (Intel Xeon).", "Together these used 3.8 vCPU-hours."]}}